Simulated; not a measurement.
{"series": "Responses to fields and strains: GaN with n Yb on cation sites, in a cell of 48 formula units, stress-free", "what_changes": "the number n", "about": "These values are gathered from the members' own records, and the series may have further members that aren't given here. A pair of members is compared in the methods that have both. The methods disagree on it if two put it in opposite orders, each by more than any stated margin, and it's otherwise too close to tell if one is within that margin. Signs are counted likewise. A percentage is null where the mean size is within the margin. Agreement between methods doesn't show that they're right.", "quantities": [{"quantity": "the wurtzite phase's static permittivity along c", "methods_and_checks": ["DFT, for one domain at 0 K, from structures that the learned potential PET-MAD proposed. Each functional has its own relaxations. Against measurements, the static permittivity of stress-free cells in r²SCAN+rVV10 had errors of +0 to +1% (2 values) in GaN."], "members": [{"member": "n = 0 (Ga48N48)", "r²SCAN+rVV10": 10.54, "r²SCAN": 10.63, "PBEsol": 11.19, "LDA": 10.7, "HSE06": 10.28}, {"member": "n = 2 (Ga46Yb2N48)", "r²SCAN+rVV10": 10.81, "r²SCAN": 10.89, "PBEsol": 11.45, "LDA": 10.97, "HSE06": 10.55}, {"member": "n = 4 (Ga44Yb4N48)", "r²SCAN+rVV10": 11.23, "r²SCAN": 11.31, "PBEsol": 11.87, "LDA": 11.39, "HSE06": 10.97}, {"member": "n = 8 (Ga40Yb8N48)", "r²SCAN+rVV10": 11.88, "r²SCAN": 11.96, "PBEsol": 12.54, "LDA": 12.08, "HSE06": 11.62}, {"member": "n = 12 (Ga36Yb12N48)", "r²SCAN+rVV10": 12.63, "r²SCAN": 12.7, "PBEsol": 13.28, "LDA": 12.85, "HSE06": 12.35}, {"member": "n = 16 (Ga32Yb16N48)", "r²SCAN+rVV10": 13.42, "r²SCAN": 13.46, "PBEsol": 14.08, "LDA": 13.67, "HSE06": 13.11}], "agreement": {"margin": 0.05, "all methods": {"on_each_member's_sign": {"agree": 6, "disagree": 0}, "on_each_pair's_order": {"agree": 15, "disagree": 0}}, "r²SCAN against r²SCAN+rVV10": {"on_each_member's_sign": {"agree": 6, "disagree": 0}, "on_each_pair's_order": {"agree": 15, "disagree": 0}, "mean_difference": 0.0733, "mean_absolute_difference_as_percent_of_the_mean_size": 0.6, "mean_absolute_difference_in_changes_between_members_as_percent_of_their_mean_size": 1.4}, "PBEsol against r²SCAN+rVV10": {"on_each_member's_sign": {"agree": 6, "disagree": 0}, "on_each_pair's_order": {"agree": 15, "disagree": 0}, "mean_difference": 0.65, "mean_absolute_difference_as_percent_of_the_mean_size": 5.5, "mean_absolute_difference_in_changes_between_members_as_percent_of_their_mean_size": 0.8}, "LDA against r²SCAN+rVV10": {"on_each_member's_sign": {"agree": 6, "disagree": 0}, "on_each_pair's_order": {"agree": 15, "disagree": 0}, "mean_difference": 0.192, "mean_absolute_difference_as_percent_of_the_mean_size": 1.6, "mean_absolute_difference_in_changes_between_members_as_percent_of_their_mean_size": 3.3}, "HSE06 against r²SCAN+rVV10": {"on_each_member's_sign": {"agree": 6, "disagree": 0}, "on_each_pair's_order": {"agree": 15, "disagree": 0}, "mean_difference": -0.272, "mean_absolute_difference_as_percent_of_the_mean_size": 2.3, "mean_absolute_difference_in_changes_between_members_as_percent_of_their_mean_size": 1.5}}}, {"quantity": "the wurtzite phase's e33, in C/m²", "methods_and_checks": ["DFT, for one domain at 0 K, from structures that the learned potential PET-MAD proposed. Each functional has its own relaxations. This quantity wasn't checked against measurements in GaN."], "members": [{"member": "n = 0 (Ga48N48)", "r²SCAN+rVV10": 0.79, "r²SCAN": 0.73, "PBEsol": 0.75, "LDA": 0.81, "HSE06": 0.77}, {"member": "n = 2 (Ga46Yb2N48)", "r²SCAN+rVV10": 0.89, "r²SCAN": 0.82, "PBEsol": 0.84, "LDA": 0.91, "HSE06": 0.87}, {"member": "n = 4 (Ga44Yb4N48)", "r²SCAN+rVV10": 1.08, "r²SCAN": 1.01, "PBEsol": 1.03, "LDA": 1.1, "HSE06": 1.05}, {"member": "n = 8 (Ga40Yb8N48)", "r²SCAN+rVV10": 1.31, "r²SCAN": 1.24, "PBEsol": 1.27, "LDA": 1.34, "HSE06": 1.28}, {"member": "n = 12 (Ga36Yb12N48)", "r²SCAN+rVV10": 1.6, "r²SCAN": 1.52, "PBEsol": 1.56, "LDA": 1.64, "HSE06": 1.55}, {"member": "n = 16 (Ga32Yb16N48)", "r²SCAN+rVV10": 1.86, "r²SCAN": 1.76, "PBEsol": 1.82, "LDA": 1.91, "HSE06": 1.79}], "agreement": {"margin": 0.015, "all methods": {"on_each_member's_sign": {"agree": 6, "disagree": 0}, "on_each_pair's_order": {"agree": 15, "disagree": 0}}, "r²SCAN against r²SCAN+rVV10": {"on_each_member's_sign": {"agree": 6, "disagree": 0}, "on_each_pair's_order": {"agree": 15, "disagree": 0}, "mean_difference": -0.075, "mean_absolute_difference_as_percent_of_the_mean_size": 6.0, "mean_absolute_difference_in_changes_between_members_as_percent_of_their_mean_size": 3.0}, "PBEsol against r²SCAN+rVV10": {"on_each_member's_sign": {"agree": 6, "disagree": 0}, "on_each_pair's_order": {"agree": 15, "disagree": 0}, "mean_difference": -0.0433, "mean_absolute_difference_as_percent_of_the_mean_size": 3.5, "mean_absolute_difference_in_changes_between_members_as_percent_of_their_mean_size": 1.0}, "LDA against r²SCAN+rVV10": {"on_each_member's_sign": {"agree": 6, "disagree": 0}, "on_each_pair's_order": {"agree": 15, "disagree": 0}, "mean_difference": 0.03, "mean_absolute_difference_as_percent_of_the_mean_size": 2.4, "mean_absolute_difference_in_changes_between_members_as_percent_of_their_mean_size": 2.9}, "HSE06 against r²SCAN+rVV10": {"on_each_member's_sign": {"agree": 6, "disagree": 0}, "on_each_pair's_order": {"agree": 15, "disagree": 0}, "mean_difference": -0.0367, "mean_absolute_difference_as_percent_of_the_mean_size": 2.9, "mean_absolute_difference_in_changes_between_members_as_percent_of_their_mean_size": 4.4}}}, {"quantity": "the wurtzite phase's d33 with its plane clamped, in pm/V", "methods_and_checks": ["DFT, for one domain at 0 K, from structures that the learned potential PET-MAD proposed. Each functional has its own relaxations. This quantity wasn't checked against measurements in GaN."], "members": [{"member": "n = 0 (Ga48N48)", "r²SCAN+rVV10": 1.96, "r²SCAN": 1.82, "PBEsol": 1.96, "LDA": 1.98, "HSE06": 1.92}, {"member": "n = 2 (Ga46Yb2N48)", "r²SCAN+rVV10": 2.39, "r²SCAN": 2.24, "PBEsol": 2.4, "LDA": 2.41, "HSE06": 2.36}, {"member": "n = 4 (Ga44Yb4N48)", "r²SCAN+rVV10": 3.18, "r²SCAN": 3.0, "PBEsol": 3.22, "LDA": 3.22, "HSE06": 3.13}, {"member": "n = 8 (Ga40Yb8N48)", "r²SCAN+rVV10": 4.51, "r²SCAN": 4.28, "PBEsol": 4.62, "LDA": 4.58, "HSE06": 4.41}, {"member": "n = 12 (Ga36Yb12N48)", "r²SCAN+rVV10": 6.31, "r²SCAN": 6.0, "PBEsol": 6.5, "LDA": 6.44, "HSE06": 6.1}, {"member": "n = 16 (Ga32Yb16N48)", "r²SCAN+rVV10": 8.44, "r²SCAN": 8.05, "PBEsol": 8.77, "LDA": 8.67, "HSE06": 8.14}], "agreement": {"margin": 0.05, "all methods": {"on_each_member's_sign": {"agree": 6, "disagree": 0}, "on_each_pair's_order": {"agree": 15, "disagree": 0}}, "r²SCAN against r²SCAN+rVV10": {"on_each_member's_sign": {"agree": 6, "disagree": 0}, "on_each_pair's_order": {"agree": 15, "disagree": 0}, "mean_difference": -0.233, "mean_absolute_difference_as_percent_of_the_mean_size": 5.2, "mean_absolute_difference_in_changes_between_members_as_percent_of_their_mean_size": 3.9}, "PBEsol against r²SCAN+rVV10": {"on_each_member's_sign": {"agree": 6, "disagree": 0}, "on_each_pair's_order": {"agree": 15, "disagree": 0}, "mean_difference": 0.113, "mean_absolute_difference_as_percent_of_the_mean_size": 2.5, "mean_absolute_difference_in_changes_between_members_as_percent_of_their_mean_size": 5.0}, "LDA against r²SCAN+rVV10": {"on_each_member's_sign": {"agree": 6, "disagree": 0}, "on_each_pair's_order": {"agree": 15, "disagree": 0}, "mean_difference": 0.085, "mean_absolute_difference_as_percent_of_the_mean_size": 1.9, "mean_absolute_difference_in_changes_between_members_as_percent_of_their_mean_size": 3.1}, "HSE06 against r²SCAN+rVV10": {"on_each_member's_sign": {"agree": 6, "disagree": 0}, "on_each_pair's_order": {"agree": 15, "disagree": 0}, "mean_difference": -0.122, "mean_absolute_difference_as_percent_of_the_mean_size": 2.7, "mean_absolute_difference_in_changes_between_members_as_percent_of_their_mean_size": 4.2}}}, {"quantity": "the wurtzite phase's thickness coupling kt², in %", "methods_and_checks": ["DFT, for one domain at 0 K, from structures that the learned potential PET-MAD proposed. Each functional has its own relaxations. This quantity wasn't checked against measurements in GaN."], "members": [{"member": "n = 0 (Ga48N48)", "r²SCAN+rVV10": 1.6, "r²SCAN": 1.4, "PBEsol": 1.5, "LDA": 1.7, "HSE06": 1.6}, {"member": "n = 2 (Ga46Yb2N48)", "r²SCAN+rVV10": 2.2, "r²SCAN": 1.9, "PBEsol": 2.0, "LDA": 2.2, "HSE06": 2.2}, {"member": "n = 4 (Ga44Yb4N48)", "r²SCAN+rVV10": 3.3, "r²SCAN": 2.9, "PBEsol": 3.1, "LDA": 3.4, "HSE06": 3.3}, {"member": "n = 8 (Ga40Yb8N48)", "r²SCAN+rVV10": 5.3, "r²SCAN": 4.8, "PBEsol": 5.0, "LDA": 5.4, "HSE06": 5.2}, {"member": "n = 12 (Ga36Yb12N48)", "r²SCAN+rVV10": 8.3, "r²SCAN": 7.5, "PBEsol": 7.9, "LDA": 8.5, "HSE06": 8.0}, {"member": "n = 16 (Ga32Yb16N48)", "r²SCAN+rVV10": 11.6, "r²SCAN": 10.6, "PBEsol": 11.4, "LDA": 12.0, "HSE06": 11.1}], "agreement": {"margin": 0.15, "all methods": {"on_each_member's_sign": {"agree": 6, "disagree": 0}, "on_each_pair's_order": {"agree": 15, "disagree": 0}}, "r²SCAN against r²SCAN+rVV10": {"on_each_member's_sign": {"agree": 6, "disagree": 0}, "on_each_pair's_order": {"agree": 15, "disagree": 0}, "mean_difference": -0.533, "mean_absolute_difference_as_percent_of_the_mean_size": 9.9, "mean_absolute_difference_in_changes_between_members_as_percent_of_their_mean_size": 8.0}, "PBEsol against r²SCAN+rVV10": {"on_each_member's_sign": {"agree": 6, "disagree": 0}, "on_each_pair's_order": {"agree": 15, "disagree": 0}, "mean_difference": -0.233, "mean_absolute_difference_as_percent_of_the_mean_size": 4.3, "mean_absolute_difference_in_changes_between_members_as_percent_of_their_mean_size": 2.6}, "LDA against r²SCAN+rVV10": {"on_each_member's_sign": {"agree": 6, "disagree": 0}, "on_each_pair's_order": {"agree": 15, "disagree": 0}, "mean_difference": 0.15, "mean_absolute_difference_as_percent_of_the_mean_size": 2.8, "mean_absolute_difference_in_changes_between_members_as_percent_of_their_mean_size": 3.3}, "HSE06 against r²SCAN+rVV10": {"on_each_member's_sign": {"agree": 6, "disagree": 0}, "on_each_pair's_order": {"agree": 15, "disagree": 0}, "mean_difference": -0.15, "mean_absolute_difference_as_percent_of_the_mean_size": 2.8, "mean_absolute_difference_in_changes_between_members_as_percent_of_their_mean_size": 5.0}}}, {"quantity": "the wurtzite phase's C33, in GPa", "methods_and_checks": ["DFT, for one domain at 0 K, from structures that the learned potential PET-MAD proposed. Each functional has its own relaxations. Against measurements, the stiffness of stress-free cells in r²SCAN+rVV10 had errors of −2 to +5% (5 values) in GaN."], "members": [{"member": "n = 0 (Ga48N48)", "r²SCAN+rVV10": 404.0, "r²SCAN": 399.0, "PBEsol": 382.0, "LDA": 409.0, "HSE06": 401.0}, {"member": "n = 2 (Ga46Yb2N48)", "r²SCAN+rVV10": 372.0, "r²SCAN": 368.0, "PBEsol": 351.0, "LDA": 376.0, "HSE06": 370.0}, {"member": "n = 4 (Ga44Yb4N48)", "r²SCAN+rVV10": 338.0, "r²SCAN": 335.0, "PBEsol": 320.0, "LDA": 341.0, "HSE06": 337.0}, {"member": "n = 8 (Ga40Yb8N48)", "r²SCAN+rVV10": 291.0, "r²SCAN": 289.0, "PBEsol": 275.0, "LDA": 293.0, "HSE06": 291.0}, {"member": "n = 12 (Ga36Yb12N48)", "r²SCAN+rVV10": 255.0, "r²SCAN": 253.0, "PBEsol": 241.0, "LDA": 255.0, "HSE06": 254.0}, {"member": "n = 16 (Ga32Yb16N48)", "r²SCAN+rVV10": 220.0, "r²SCAN": 219.0, "PBEsol": 208.0, "LDA": 220.0, "HSE06": 220.0}], "agreement": {"margin": 1.5, "all methods": {"on_each_member's_sign": {"agree": 6, "disagree": 0}, "on_each_pair's_order": {"agree": 15, "disagree": 0}}, "r²SCAN against r²SCAN+rVV10": {"on_each_member's_sign": {"agree": 6, "disagree": 0}, "on_each_pair's_order": {"agree": 15, "disagree": 0}, "mean_difference": -2.83, "mean_absolute_difference_as_percent_of_the_mean_size": 0.9, "mean_absolute_difference_in_changes_between_members_as_percent_of_their_mean_size": 2.0}, "PBEsol against r²SCAN+rVV10": {"on_each_member's_sign": {"agree": 6, "disagree": 0}, "on_each_pair's_order": {"agree": 15, "disagree": 0}, "mean_difference": -17.2, "mean_absolute_difference_as_percent_of_the_mean_size": 5.5, "mean_absolute_difference_in_changes_between_members_as_percent_of_their_mean_size": 5.5}, "LDA against r²SCAN+rVV10": {"on_each_member's_sign": {"agree": 6, "disagree": 0}, "on_each_pair's_order": {"agree": 15, "disagree": 0}, "mean_difference": 2.33, "mean_absolute_difference_as_percent_of_the_mean_size": 0.7, "mean_absolute_difference_in_changes_between_members_as_percent_of_their_mean_size": 2.9}, "HSE06 against r²SCAN+rVV10": {"on_each_member's_sign": {"agree": 6, "disagree": 0}, "on_each_pair's_order": {"agree": 15, "disagree": 0}, "mean_difference": -1.17, "mean_absolute_difference_as_percent_of_the_mean_size": 0.4, "mean_absolute_difference_in_changes_between_members_as_percent_of_their_mean_size": 1.6}}}]}